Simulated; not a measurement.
{"formula": "Y2Pt4AgGa3", "space_group": "P-4m2", "property": "plasma frequency and Fermi velocity", "method": {"name": "r²SCAN", "program": "The DFT code and BoltzTraP2 26.3.1", "known_error": "In our tests on 28 metals, its plasma frequencies missed the measured ones by 13% in the median and were mostly too high, most of all in the magnets Fe and FeSn, at 1.7 and 2.6 times the measured."}, "notes": ["BoltzTraP2 interpolated the bands from 693 irreducible k-points. The sums over the Fermi surface are at 300 K, without spin–orbit coupling. The plasma frequency is Drude's, unscreened. All electrons are taken to have one mean free path λ, which isn't calculated. Correlations that make electrons heavier are left out."], "values": {"plasma_frequency_eV": 4.2, "rms_fermi_velocity_1e5_m_per_s": 5.46, "resistivity_times_mean_free_path_1e-16_ohm_m2": 16.1, "lowest_plasma_frequency_eV": 3.92, "highest_plasma_frequency_eV": 4.34, "resistivity_times_mean_free_path_along_best_axis_1e-16_ohm_m2": 14.6, "resistivity_times_mean_free_path_along_worst_axis_1e-16_ohm_m2": 20.1}, "structure": {"cell": {"a": 4.022, "c": 11.495}, "sites": [["Y", "2g", 0, 0.5, 0.2505], ["Pt", "1a", 0, 0, 0], ["Pt", "1b", 0.5, 0.5, 0], ["Pt", "2g", 0, 0.5, 0.6589], ["Ag", "1c", 0.5, 0.5, 0.5], ["Ga", "1d", 0, 0, 0.5], ["Ga", "2g", 0, 0.5, 0.8706]], "relaxed_in": "r²SCAN", "starting_structure": "a calculated one from the Alexandria database"}, "ground_state": {"method": "r²SCAN", "program": "dft", "energy_above_hull_meV_per_atom": 73, "magnetic_order": "none"}, "notes_on_the_results": {"notes": ["The plasma frequency is 4.34 eV in the ab plane and 3.92 along c, with a root mean square of 4.20. On their own k-mesh, these sums have 0.42 states per eV and atom at the Fermi level.", "The resistivity times λ is 14.6 × 10⁻¹⁶ Ω m² in the ab plane and 20.1 along c, with a harmonic mean of 16.1."]}, "run_times": {"this_property": ["r²SCAN single point with band energies (10 atoms, 256 k-points, bands at 50 k-points): 30 s on 4 vCPUs (Intel Xeon).", "r²SCAN single point with band energies, 6 runs (10 atoms, 256 k-points): from 13 s (bands at 115 k-points) to 35 s (bands at 693 k-points) on 16 vCPUs, summing to 2.6 min.", "BoltzTraP2, band interpolation and Boltzmann transport, 4 runs (10 atoms, 8 bands): from 6 s (115 irreducible k-points) to 9 s (693 irreducible k-points) on 4 vCPUs (Intel Xeon), summing to 30 s.", "Together these used 46 vCPU-minutes."]}}